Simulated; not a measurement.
{"step": "Mo(NH2)Cl3* → Mo(HCl)(NH)Cl2*", "face": "β-Mo₂N(001)", "about": "Part of a network of reactions for the thermal atomic layer deposition of Mo2N on itself. The slab was cut from the crystal at rev-vdW-DF2's lattice (a = 4.244, c = 7.987 Å), and is 10.3 Å thick, with its lowest 67% of atoms held and Mo and N outermost. In rev-vdW-DF2 it had the lowest surface energy of 12 endings with the film's own formula, of 8 low-index faces that aren't polar, each in its smallest cell. In rev-vdW-DF2's tests of this slab with Cl, CO and an adatom, a finer k-mesh than the energies' moved an energy of adsorption by up to 0.03 eV (1.3%), a wider cell (where the site was the same) by 0.01 eV (0.4%), and more held layers by 0.01 eV (0.6%), where the percentages are of those energies' mean size. In rev-vdW-DF2 3.5% of the bulk crystal's phonon modes are imaginary, down to 125i cm⁻¹, so it may distort, though this slab didn't. By that functional's static energies this ending would take up more N wherever the film is stable, so a lone fragment here binds to a face that would probably be partly covered. Vibrations are taken on a rigid slab, so by the reduced mass the stretch of a bond to one of its N, other than H's, can be a quarter or more too low. The film is taken to be this form of the crystal, though it may grow in another, or be amorphous.", "method": "Plane-wave PAW DFT in our DFT code. rev-vdW-DF2 made the structures and vibrations, from starts that learned potentials proposed, and r²SCAN+rVV10, optB88-vdW and RPBE are single points on those structures. optB88-vdW is close kin to rev-vdW-DF2, so their agreement shows little, and RPBE has no dispersion, so it binds large fragments too weakly. A star marks what is adsorbed. Each fragment is alone in its cell on a clean face, where a film that grows is crowded and rough. Energies are electronic, with no zero-point energy unless they say so. The slab is Mo72N36, with its lowest 72 atoms held, in a cell of 1.08 nm² by 27.5 Å, with a dipole correction. Its k-mesh is 2×2 shifted for structures and 3×3 shifted for energies, which are extrapolated from a Gaussian smearing of 0.2 eV. Each energy had a search for lower electronic states. rev-vdW-DF2's also tested for a magnet, and the other methods have spin only where it found one. Wavenumbers are with the slab held still, so by the reduced mass the stretch of a bond to one of its atoms is too low, by up to about half where that atom is much the lighter. Reactants and products are each at their lowest found, and apart, from runs that aren't among those timed here. Atoms count as bonded within 1.22 times the sum of their covalent radii plus 0.1 Å, and hollows of different stacking aren't told apart.", "search": "The learned potential PET-MAD began 18 scans and 40 guesses with the bonds half made, and refined the lowest, which it also tried at 24 other places. Another learned potential climbed from 32 copies of the lowest tops. DFT tried 1 of the lowest paths, and a lower one may exist. Moves between sites and conformers are taken to be faster than the step. One calculator jumped between all these structures, which is the likely cause of any warning on its trajectory's energy.", "known_errors": ["Against 15 barriers of small molecules on Ru, Rh, Ir and NiAl, derived from measurements (three are those of functionals that match molecular beams, one of them RPBE), the mean absolute error was 0.41 eV (46% of the mean size) in rev-vdW-DF2, 0.50 (55%) in r²SCAN+rVV10, 0.35 (39%) in optB88-vdW and 0.16 (18%) in RPBE. On average rev-vdW-DF2 put the 7 from the gas 0.56 eV (77%) too low, the 5 splittings on the surface 0.29 eV (31%) too low and the 3 recombinations 0.28 eV (22%) too high. In rev-vdW-DF2, 29 differences between them of over 0.2 eV (0.87 on average) were 58% off, and 86% had the right sign. So rev-vdW-DF2 missed our pass mark (0.2 eV and 25%, with differences under 50% off and 85% right in sign). RPBE met it. Trends between faces are barely tested. No measured case had a halogen, a precursor or a large ligand, or was on Mo or a silicide.", "In all 26 whole reactions that were checked against tabulated enthalpies (of metal halides, carbonyls and RuO₄), all four methods put the way from the gaseous precursor to the film too far uphill, by a mean 1.6 to 1.9 eV a molecule (47% to 57% of the mean size). Their spread doesn't show this error, and how it's shared among the steps is unknown.", "A random 162 steps were searched again on PET-MAD alone, about three times as hard and from another seed. In rev-vdW-DF2 its top was over 0.1 eV lower (about 14% of a typical barrier) in 24, and that much higher in 11. Only 10 of the lower ones were converged saddles that lead to the products, and those were at most 0.5 eV lower.", "As a test of the program alone, VASP made r²SCAN+rVV10 single points on the same structures for 1099 steps of smaller fragments without spin. Its barriers differed from our DFT code's by a mean 0.004 eV (0.6% of their mean size), and by at most 0.03."], "outcome": "The top is a saddle that was converged on DFT's forces, with a negative curvature along its mode. DFT relaxations from its two sides gave the structures before and after it. Those could stop at 0.05 eV/Å, so either may be a shelf and no true minimum.", "top_above_the_reactants_eV": {"rev-vdW-DF2": 2.8, "r²SCAN+rVV10": 3.06, "optB88-vdW": 2.82, "RPBE": 2.54, "range": "0.52 eV, 19% of their mean size (0.26 eV without RPBE)"}, "reaction_energy_eV": {"rev-vdW-DF2": 2.29, "r²SCAN+rVV10": 2.6, "optB88-vdW": 2.3, "RPBE": 2.22, "range": "0.38 eV, 16% of their mean size (0.31 eV without RPBE)", "signs": "agree"}, "rates": {"about": "By transition-state theory, at kT/h over the highest in free energy of the top and the two sides, with no tunnelling, diffusion or count of equivalent paths. Where two fragments meet, a constant is per site, and is to be multiplied by both coverages. The adsorbate's atoms vibrate harmonically on a rigid slab, with imaginary modes and those under 50 cm⁻¹ raised to that, which understates the entropy of what is loosely bound.", "°C": [200, 300, 400], "forward": {"rev-vdW-DF2_zero_point_change_to_the_top_eV": -0.19, "rev-vdW-DF2_prefactor_over_the_top_at_300_°C_per_s": "8.6e+13", "log10_rate_constant_per_s": {"rev-vdW-DF2": [-13.9, -9.0, -5.5], "r²SCAN+rVV10": [-16.7, -11.2, -7.4], "optB88-vdW": [-14.2, -9.2, -5.7], "RPBE": [-11.1, -6.7, -3.5], "range": [5.6, 4.5, 3.9], "range_without_RPBE": [2.8, 2.2, 1.9]}}, "backward": {"rev-vdW-DF2_zero_point_change_to_the_top_eV": -0.05, "rev-vdW-DF2_prefactor_over_the_top_at_300_°C_per_s": "6.8e+12", "log10_rate_constant_per_s": {"rev-vdW-DF2": [7.9, 8.8, 9.4], "r²SCAN+rVV10": [8.5, 9.3, 9.9], "optB88-vdW": [7.8, 8.7, 9.3], "RPBE": [9.9, 10.5, 10.8], "range": [2.1, 1.8, 1.5], "range_without_RPBE": [0.7, 0.6, 0.6]}}}, "in_rev-vdW-DF2": {"apart": {"Mo(NH2)Cl3*": "Mo to 4 Mo; Cl to 1 Mo (×3); N to 1 Mo", "Mo(HCl)(NH)Cl2*": "Mo to 4 Mo and 1 N; Cl to 1 Mo (×2); N to 2 Mo"}, "along_the_path": {"before": {"eV_against_the_top_on_the_structures_mesh": -2.81, "parting_N5–H6_Å": 1.03, "forming_Cl3–H6_Å": 4.97, "bonded": "Mo to 4 Mo; Cl to 1 Mo (×3); N to 1 Mo"}, "top": {"eV_against_the_top_on_the_structures_mesh": 0.0, "parting_N5–H6_Å": 1.9, "forming_Cl3–H6_Å": 1.34, "bonded": "Mo to 4 Mo; Cl to 1 Mo (×2); N to 1 Mo"}, "after": {"eV_against_the_top_on_the_structures_mesh": -0.19, "parting_N5–H6_Å": 3.44, "forming_Cl3–H6_Å": 1.3, "bonded": "Mo to 4 Mo; Cl to 1 Mo (×2); N to 1 Mo"}}, "at_the_top": {"bonds_to_the_slab_Å": {"Mo1–Mo(s)": [2.75, 2.83, 2.89, 3.04], "Cl2–Mo(s)": [2.48], "Cl4–Mo(s)": [2.47], "N5–Mo(s)": [2.03]}, "own_bonds_Å": {"Mo1–Cl2": 2.4, "Mo1–Cl3": 2.84, "Mo1–Cl4": 2.42, "Mo1–N5": 1.93, "Cl3–H6": 1.34, "N5–H7": 1.04}, "bader_charge_e": -0.9, "bader_charges_e": {"Mo1": 1.03, "Cl2": -0.57, "Cl3": -0.34, "Cl4": -0.57, "N5": -1.12, "H6": 0.34, "H7": 0.34}, "work_function_eV": {"clean": 4.15, "with_it": 4.25}, "d_band_centre_of_the_bonded_atoms_when_clean_eV": -0.3, "moment_of_the_cell_μB": 0.51, "largest_move_of_a_slab_atom_Å": 0.13, "wavenumbers_cm-1": "129i 50 59 84 93 103 110 144 175 218 226 272 304 312 452 474 548 643 817 2245 3199", "structure_Å": "Mo1 0.00 0.00 1.78; Cl2 1.88 -1.42 2.24; Cl3 -0.39 -0.53 4.54; Cl4 -1.43 1.89 2.25; N5 -1.48 -1.23 1.81; H6 -0.88 -1.35 3.60; H7 -2.40 -1.10 2.27; Mo(s) 1.55 1.62 -0.27; Mo(s) -1.39 -1.28 -0.22; Mo(s) -1.32 1.65 -0.20; Mo(s) 1.56 -1.28 -0.21"}}, "doubts": ["Some of these results are doubtful; see the notes after them."], "notes_on_the_results": {"doubts": ["Mo(NH2)Cl3* has a moment in r²SCAN+rVV10 that differs from rev-vdW-DF2's by over 2 μB, so that energy may include the slab's own magnetism.", "The top has a moment in r²SCAN+rVV10 that differs from rev-vdW-DF2's by over 2 μB, so that energy may include the slab's own magnetism."]}, "run_times": ["a search for a fragment's poses with the learned potential PET-MAD (115 atoms): 879 s on 16 vCPUs (Intel Xeon).", "a search for a step's saddles with the learned potential PET-MAD (115 atoms): 2,361 s on 16 vCPUs (Intel Xeon).", "rev-vdW-DF2 search for a saddle and its ends in our DFT code, with the learned potential PET-MAD choosing the steps (115 atoms): 3,177 s on 16 vCPUs (Intel Xeon).", "rev-vdW-DF2 relaxation of a slab in our DFT code (108 atoms): 56 s on 16 vCPUs (AMD EPYC).", "rev-vdW-DF2 single point on a slab in our DFT code, with a search for lower electronic states, 2 runs (108 atoms): 31 to 1,487 s each on 16 vCPUs (AMD EPYC, Intel Xeon).", "r²SCAN+rVV10 single point on a slab in our DFT code, with a search for lower electronic states (108 atoms): 227 s on 16 vCPUs (AMD EPYC).", "optB88-vdW single point on a slab in our DFT code, with a search for lower electronic states (108 atoms): 95 s on 16 vCPUs (Intel Xeon).", "RPBE single point on a slab in our DFT code, with a search for lower electronic states (108 atoms): 122 s on 16 vCPUs (Intel Xeon).", "searches for saddles and their ends with a learned potential, and not DFT (115 atoms): 41 s on one shared H100.", "rev-vdW-DF2 single point on a slab in our DFT code, with a search for lower electronic states (115 atoms): 544 s on 32 vCPUs (AMD EPYC).", "r²SCAN+rVV10 single point on a slab in our DFT code, with a search for lower electronic states (115 atoms): 1,549 s on 32 vCPUs (AMD EPYC).", "optB88-vdW single point on a slab in our DFT code, with a search for lower electronic states (115 atoms): 672 s on 32 vCPUs (Intel Xeon).", "RPBE single point on a slab in our DFT code, with a search for lower electronic states (115 atoms): 715 s on 32 vCPUs (Intel Xeon).", "rev-vdW-DF2 force constants of an adsorbate by finite differences in our DFT code, 2 runs (115 atoms): 1,024 to 1,068 s each on 16 vCPUs (AMD EPYC)."]}